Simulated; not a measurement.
{"material": "Pnma IrSi(101) on Fm-3m Co(111)", "family": "joints between two conductors", "design": {"substrate": "Co Fm-3m", "film": "IrSi", "fit": 1}, "method": "One abrupt interface between two stoichiometric slabs in vacuum, at 0 K, with the film strained to the substrate. Indices are on the axes of each space group's standard setting. Each crystal was relaxed beforehand in r²SCAN+rVV10 in VASP. The learned potential PET-MAD ranked its faces and endings, and with D3 chose the arrangement, and but for magnetic metals and some other magnets set the film's thinning and inner displacements and each slab's far face, which DFT holds as they are. r²SCAN+rVV10 in our DFT code (PAW, 480 eV, dipole correction) relaxed up to 6 Å on each side of the interface, and the same atoms of each slab alone, for up to three pairs of endings. The values are those of the pair with the highest work of separation less the cost of its two cuts, which is the potential's less what the bare slabs gain in DFT.", "check_against_measurements": {"summary": "The works were compared with published values for 30 pairs. The 6 pairs of solid elements, whose values rest on estimated surface energies, were 0.27 J/m² off (root mean square), but the 24 of a metal on a carbide, nitride or boride, mostly measured as liquid drops and then raised by 28% (the median by which the solid metals' calculated surface energies exceed their liquids' measured surface tensions), were 1.3 J/m² too high on average, and their differences hardly beat predicting none (1.15 against 1.26 J/m²). The work functions of 41 faces, nearly all of elements, were 0.31 eV off, and 0.11 eV too low on average. Works between other compounds, and the distance, are unchecked. About a fifth of the library was added after this comparison: most of its magnets, ordered alloys and semimetals, every crystal of over 24 atoms, and those with Pr, Nd or a noble gas.", "properties": {"work of separation": {"bar": "missed, with an error in a change of 1.18 J/m², against a bar of 0.45 and 1.44 for predicting no change", "least_change_taken_as_resolved": "1.45 J/m²"}, "contact potential": {"bar": "missed, with an error in a change of 0.41 eV, against a bar of 0.30 and 0.82 for predicting no change", "least_change_taken_as_resolved": "0.45 eV"}}}, "warnings": ["Nothing tests how far the two crystals would react in time, or whether this interface could be grown. Other faces, endings or oxygen contents can give very different values."], "substrate": {"formula": "Co", "space_group": "Fm-3m", "lattice_lengths_A": [3.502, 3.502, 3.502], "face": "(111)", "cells_in_the_ending": 1, "outer_planes_before_relaxing": "Co, Co at 2.0 Å", "bare_work_function_eV": 5.17}, "film": {"formula": "IrSi", "space_group": "Pnma", "lattice_lengths_A": [5.529, 3.248, 6.244], "face": "(101)", "cells_in_the_ending": 1, "outer_planes_before_relaxing": "Si, Ir₂Si at 0.7 Å, Ir₂Si at 2.5 Å", "on_the_relaxed_bare_face": "each element's outermost atom lies at a depth of 0.0 Å for Si and 0.6 Å for Ir", "note": "The lattice lengths are the unstrained crystal's, and the bare levels the strained film's.", "bare_work_function_eV": 5.25}, "fit": "2 cells of IrSi(101) on 10 of Co(111), with [010] along [2-31], in 53.1 Å² and 108 atoms; the film is strained by +2.4% and −4.3% in the plane and +1.1% along its normal", "values": {"work_of_separation_J_per_m2": 4.24, "shortest_distance_across_A": 2.2, "contact_potential_eV": 0.08}, "standard_errors": {}, "definitions": {"work_of_separation_J_per_m2": "The energy to part the interface into two relaxed slabs, with the film still strained.", "shortest_distance_across_A": "The shortest distance between an atom of the substrate and one of the film.", "contact_potential_eV": "The film's work function less the substrate's, on the bare faces that join."}, "search": ["the learned potential PET-MAD, with D3's dispersion, relaxed 32 placings, and has a work of separation of 4.70 J/m² for this one", "IrSi ends, before relaxing and in one cell of its face, in Si, Ir₂Si at 0.7 Å, Ir₂Si at 2.5 Å", "the potential has no spin, and was given Ni in place of Co", "in the search, ferromagnetic Co kept its bulk's structure throughout"], "other_endings": [], "bonding": "shortest distance across 2.20 Å (Si–Co, the film's atom first); contacts within 1.17 times their covalent radii and 0.7 Å of both atoms' shortest: Si–Co 20.7 per nm² at 2.20–2.56 Å, Ir–Co 22.6 per nm² at 2.58–2.84 Å", "structure": {"cell_A": [[-1.238, 6.434, 0.0], [-7.429, -4.289, 0.0], [0.0, 0.0, 38.4]], "symbols": "Co Co Co Co Co Co Co Co Co Co Co Co Co Co Co Co Co Co Co Co Co Co Co Co Co Co Co Co Co Co Co Co Co Co Co Co Co Co Co Co Co Co Co Co Co Co Co Co Co Co Co Co Co Co Co Co Co Co Co Co Si Si Ir Ir Ir Ir Si Si Si Si Ir Ir Ir Ir Si Si Si Si Ir Ir Ir Ir Si Si Si Si Ir Ir Ir Ir Si Si Si Si Ir Ir Ir Ir Si Si Si Si Ir Ir Ir Ir Si Si", "substrate_atoms": 60, "positions_from_the_learned_potential_A": [[-4.95, -1.43, 7.67], [-6.19, -0.71, 9.7], [-6.19, -2.14, 11.72], [-4.95, -1.43, 13.74], [-6.19, -0.71, 15.76], [-6.19, -2.14, 17.78], [-6.19, 0.71, 7.67], [-7.43, 1.43, 9.7], [-7.43, -0.0, 11.72], [-6.19, 0.71, 13.74], [-7.43, 1.43, 15.76], [-7.43, -0.0, 17.78], [-2.48, -1.43, 7.67], [-3.71, -0.71, 9.7], [-4.95, 4.29, 11.72], [-3.71, 5.0, 13.74], [-3.71, -0.71, 15.76], [-4.95, 4.29, 17.78], [-3.71, 0.71, 7.67], [-4.95, 1.43, 9.7], [-4.95, -0.0, 11.72], [-3.71, 0.71, 13.74], [-4.95, 1.43, 15.76], [-4.95, -0.0, 17.78], [-4.95, 2.86, 7.67], [-6.19, 3.57, 9.7], [-6.19, 2.14, 11.72], [-4.95, 2.86, 13.74], [-6.19, 3.57, 15.76], [-6.19, 2.14, 17.78], [-1.24, 0.71, 7.67], [-2.48, 1.43, 9.7], [-2.48, -0.0, 11.72], [-1.24, 0.71, 13.74], [-2.48, 1.43, 15.76], [-2.48, -0.0, 17.78], [-2.48, 2.86, 7.67], [-3.71, 3.57, 9.7], [-3.71, 2.14, 11.72], [-2.48, 2.86, 13.74], [-3.71, 3.57, 15.76], [-3.71, 2.14, 17.78], [-7.43, 2.86, 7.67], [-7.43, -2.86, 9.7], [0.0, 0.0, 11.72], [-7.43, 2.86, 13.74], [-7.43, -2.86, 15.76], [0.0, 0.0, 17.78], [-7.43, -1.43, 7.67], [-1.24, 3.57, 9.7], [-1.24, 2.14, 11.72], [-7.43, -1.43, 13.74], [-1.24, 3.57, 15.76], [-1.24, 2.14, 17.78], [-1.24, 5.0, 7.67], [-2.48, 5.72, 9.7], [-2.48, 4.29, 11.72], [-1.24, 5.0, 13.74], [-2.48, 5.72, 15.76], [-2.48, 4.29, 17.78], [-5.63, 2.54, 30.73], [-0.46, -0.2, 30.29], [-7.03, 0.6, 30.1], [-3.39, 2.76, 29.96], [-1.22, 1.38, 28.4], [-5.66, 2.46, 28.34], [-3.61, 1.12, 28.24], [-7.03, 0.6, 27.63], [-0.55, -0.15, 26.68], [-4.59, 2.56, 26.16], [-2.62, 1.23, 25.95], [-6.97, 2.29, 25.9], [-4.77, 0.93, 24.23], [-0.47, -0.12, 24.22], [-7.18, 0.68, 24.0], [-2.49, 1.23, 23.47], [-4.66, 2.61, 22.56], [-8.15, 2.12, 21.84], [-6.17, 0.78, 21.83], [-2.42, 2.88, 21.74], [-1.02, 4.74, 20.06], [-4.62, 2.48, 20.12], [-2.46, 1.4, 19.63], [-6.15, 0.68, 19.48], [-5.01, -0.68, 30.73], [-1.08, 3.02, 30.29], [-6.41, -2.61, 30.1], [-2.77, -0.46, 29.96], [-1.84, 4.6, 28.4], [-5.05, -0.76, 28.34], [-4.23, 4.34, 28.24], [-6.41, -2.62, 27.63], [-1.17, 3.07, 26.68], [-3.97, -0.66, 26.16], [-3.24, 4.45, 25.95], [-6.35, -0.93, 25.9], [-4.11, -2.26, 24.23], [-1.07, 3.05, 24.21], [-6.5, -2.55, 24.01], [-3.08, 4.46, 23.42], [-4.06, -0.57, 22.53], [-7.49, -1.14, 21.91], [-5.44, -2.45, 21.84], [-1.81, -0.26, 21.73], [-7.57, -2.66, 20.03], [-4.0, -0.4, 20.09], [-3.41, 4.53, 19.79], [-5.13, -2.51, 19.53]], "relaxed_positions_A": [[-4.95, -1.43, 7.67], [-6.19, -0.71, 9.7], [-6.19, -2.14, 11.72], [-4.95, -1.43, 13.72], [-6.21, -0.71, 15.69], [-6.29, -2.13, 17.63], [-6.19, 0.71, 7.67], [-7.43, 1.43, 9.7], [-7.43, 0.0, 11.72], [-6.19, 0.72, 13.72], [-7.43, 1.45, 15.78], [-7.45, -0.02, 17.69], [-2.48, -1.43, 7.67], [-3.71, -0.71, 9.7], [-4.95, 4.29, 11.72], [-3.71, 5.0, 13.74], [-3.7, -0.72, 15.75], [-4.89, 4.26, 17.86], [-3.71, 0.71, 7.67], [-4.95, 1.43, 9.7], [-4.95, 0.0, 11.72], [-3.72, 0.71, 13.73], [-4.96, 1.44, 15.74], [-4.97, -0.07, 17.63], [-4.95, 2.86, 7.67], [-6.19, 3.57, 9.7], [-6.19, 2.14, 11.72], [-4.95, 2.87, 13.73], [-6.17, 3.6, 15.78], [-6.16, 2.18, 17.75], [-1.24, 0.71, 7.67], [-2.48, 1.43, 9.7], [-2.48, 0.0, 11.72], [-1.24, 0.7, 13.73], [-2.48, 1.41, 15.74], [-2.5, -0.06, 17.76], [-2.48, 2.86, 7.67], [-3.71, 3.57, 9.7], [-3.71, 2.14, 11.72], [-2.48, 2.85, 13.73], [-3.7, 3.57, 15.79], [-3.69, 2.1, 17.71], [-7.43, 2.86, 7.67], [-7.43, -2.86, 9.7], [0.0, 0.0, 11.72], [-7.43, 2.86, 13.73], [-7.46, -2.89, 15.74], [0.02, -0.02, 17.9], [-7.43, -1.43, 7.67], [-1.24, 3.57, 9.7], [-1.24, 2.14, 11.72], [-7.44, -1.44, 13.72], [-1.23, 3.56, 15.75], [-1.27, 2.09, 17.73], [-1.24, 5.0, 7.67], [-2.48, 5.72, 9.7], [-2.48, 4.29, 11.72], [-1.24, 5.01, 13.74], [-2.47, 5.7, 15.81], [-2.4, 4.28, 17.78], [-5.58, 2.55, 30.77], [-0.4, -0.19, 30.33], [-6.98, 0.62, 30.14], [-3.34, 2.78, 30.0], [-1.16, 1.39, 28.44], [-5.61, 2.47, 28.38], [-3.55, 1.14, 28.29], [-6.98, 0.61, 27.67], [-0.5, -0.14, 26.73], [-4.54, 2.57, 26.2], [-2.56, 1.25, 25.99], [-6.91, 2.31, 25.94], [-4.75, 0.95, 24.28], [-0.45, -0.1, 24.24], [-7.14, 0.69, 24.04], [-2.48, 1.23, 23.56], [-4.68, 2.62, 22.56], [-8.12, 2.14, 21.9], [-6.15, 0.77, 21.84], [-2.42, 2.81, 21.76], [-1.0, 4.67, 20.12], [-4.65, 2.5, 20.08], [-2.49, 1.39, 19.75], [-6.15, 0.65, 19.48], [-4.96, -0.67, 30.77], [-1.02, 3.03, 30.33], [-6.36, -2.6, 30.14], [-2.72, -0.44, 30.0], [-1.78, 4.61, 28.44], [-4.99, -0.74, 28.38], [-4.17, 4.35, 28.29], [-6.36, -2.6, 27.67], [-1.12, 3.08, 26.73], [-3.92, -0.64, 26.2], [-3.18, 4.47, 25.99], [-6.29, -0.91, 25.94], [-4.08, -2.23, 24.25], [-1.06, 3.07, 24.25], [-6.47, -2.53, 24.04], [-3.06, 4.48, 23.44], [-4.04, -0.55, 22.53], [-7.5, -1.12, 22.01], [-5.44, -2.41, 21.83], [-1.8, -0.16, 21.71], [-7.62, -2.56, 20.05], [-4.03, -0.42, 20.04], [-3.38, 4.53, 19.91], [-5.25, -2.52, 19.52]], "largest_force_eV_per_A": 0.066}, "run_times": ["structure search with the learned potential PET-MAD and D3 (108 atoms): 192 s on 16 vCPUs (AMD EPYC).", "r²SCAN+rVV10 relaxation of a slab in our DFT code, 3 runs (48 to 108 atoms): 78 to 1,175 s each on 16 vCPUs (AMD EPYC).", "r²SCAN+rVV10 single point of a slab in our DFT code (108 atoms): 523 s on 60 vCPUs (Intel Xeon).", "r²SCAN+rVV10 single point of a slab in our DFT code, 2 runs (48 to 60 atoms): 80 to 86 s each on 16 vCPUs (AMD EPYC, Intel Xeon)."]}